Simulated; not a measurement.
{"formula": "LiTaO3", "space_group": "R3c", "property": "relaxed structure and ground state", "method": {"name": "vdW-DF2", "program": "VASP 6.6.1", "in_general": "The crystal is relaxed with density functional theory in VASP, a plane-wave PAW code, using vdW-DF2, a nonlocal van der Waals functional, with spin. DFT starts from a learned potential's guess (PET-MAD or PET-OMat) where that lies near the starting structure, and from the starting structure too where the guess goes far. A few collinear magnetic orders are tried wherever a moment survives, and the relaxation keeps the starting symmetry unless such an order lowers it. All this is at 0 K, for perfectly ordered crystals, without zero-point energy, spin–orbit coupling or a Hubbard U. VASP gives the energies, forces and stresses, and our own optimiser moves the atoms and the cell, with the stress corrected for the finite cutoff."}, "structure": {"cell": {"a": 5.237, "c": 14.123}, "sites": [["Li", "6a", 0, 0, 0], ["Ta", "6a", 0, 0, 0.2223], ["O", "18b", 0.0442, 0.3412, 0.2921]], "relaxed_in": "vdW-DF2", "starting_structure": "a measured one from the Crystallography Open Database", "before_relaxation": {"space_group": "R3c", "cell": {"a": 5.154, "c": 13.783}, "sites": [["Li", "6a", 0, 0, 0], ["Ta", "6a", 0, 0, 0.2201], ["O", "18b", 0.0495, 0.3434, 0.289]]}}, "values": {"volume_Å3_per_atom": 11.18, "density_g_per_cm3": 7.01, "formation_energy_eV_per_atom": -3.065, "band_gap_eV": 3.65, "least_direct_gap_eV": 3.67, "magnetic_order": "none"}, "measured": ["Measured at 293 K: a = 5.154 Å and c = 13.783 Å (Hsu et al., Acta Crystallographica B, 1997; COD 2101846). The relaxed volume is 5.8% larger. In the measured cell, the relaxed fractional coordinates put every atom within 0.04 Å of its measured place."], "notes_on_the_results": {"notes": ["Relaxed LiTaO₃: space group R3c, 10 atoms in the primitive cell, 11.18 Å³ per atom, 7.01 g/cm³", "Neighbours: Li has 6 O (3 at 2.04 and 3 at 2.40 Å) [LiO₆ octahedron, uneven bonds, angles 71 to 112°]. Ta has 6 O (3 at 1.95 and 3 at 2.12 Å) [TaO₆ octahedron, angles 83 to 97°]. O has 2 Ta at 1.95 and 2.12 Å and 2 Li at 2.04 and 2.40 Å. The shortest Li–Ta distance is 3.12 Å, Li–Li 3.83 Å and Ta–Ta 3.83 Å.", "Formation energy: −3.065 eV per atom, from bcc Li (space group Im-3m), bcc Ta (space group Im-3m) and O₂ molecules.", "Magnetism: no moments survive from a start with parallel spins.", "Band gap (vdW-DF2): 3.65 eV, indirect, from a point near k = (0, 0.04, 0.48) to Γ. At their nearest, the two edges' k-points lie 0.22 Å⁻¹ apart. The least direct gap is 3.67 eV, at Γ. Here k is in the reciprocal axes of the conventional cell."]}, "run_times": {"this_calculation": ["VASP, vdW-DF2 single point, 2 runs (10 atoms): 45 s (50 k-points, spin-polarised, light settings) and 2.3 min (6×6×6 k-mesh) on 16 vCPUs.", "The learned potential PET-OMat, finite-difference Hessian to precondition DFT's relaxation (10 atoms): 9 s on 4 vCPUs (AMD EPYC).", "VASP, vdW-DF2 relaxation (10 atoms, 50 k-points, 5 steps): 1.7 min on 16 vCPUs (Intel Xeon).", "VASP, vdW-DF2 single point with band energies (10 atoms, 108 k-points, bands at 91 k-points): 1.9 min on 16 vCPUs (AMD EPYC).", "Together these used 1.8 vCPU-hours."]}}